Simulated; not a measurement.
{"formula": "EuSe", "space_group": "Fm-3m", "property": "the electronic and static permittivities, Born charges and optical vibrations at Γ", "method": {"name": "the dielectric response, starting from the crystal as relaxed in B3LYP", "program": "our DFT code", "as_run": ["Our DFT code calculated the response to a field and the vibrations at Γ by perturbation theory in B3LYP, for the relaxed crystal, in its magnetic order."], "in_general": "Perturbation theory gives the electronic permittivity and, except in most magnets, the Born charges. Where it can't take the ground state's functional, another stands in. Harmonic vibrations give the ions' part. Against measurements, r²SCAN's electronic permittivity was typically 5% off (HSE06's 2%), at worst 31% high or 66% low, and the top frequency 3%. Across 120 crystals, r²SCAN's static permittivity was typically 4% off below 20, and 21% above. Our DFT code gives the electrons' response and force constants. A repeat uses VASP. Our own scripts take slopes where runs give only forces or Berry phases, impose symmetry and sum rules, find the modes, and apply Gonze and Lee's formulas."}, "caution": "Some of these results are doubtful; see the notes after them.", "structure": {"cell": {"a": 6.299}, "sites": [["Eu", "4a", 0, 0, 0], ["Se", "4b", 0.5, 0.5, 0.5]], "relaxed_in": "B3LYP", "starting_structure": "a measured one from the Crystallography Open Database"}, "values": {"electronic_permittivity": null, "static_permittivity": null, "refractive_index": null, "birefringence": null, "lowest_optical_vibration_at_Γ_in_cm⁻¹": null, "highest_vibration_at_Γ_without_the_longitudinal_shift_in_cm⁻¹": null, "highest_vibration_at_Γ_with_the_longitudinal_shift_in_cm⁻¹": null}, "notes_on_the_results": {"notes": ["Our DFT code calculated the response to a field and the vibrations at Γ by perturbation theory in B3LYP, for the relaxed crystal, in its magnetic order.", "This tool's values are printed only as calculated, and are too unsure to count as results. The response to a field didn't converge with the k-points of our usual mesh, and a run on a finer one gave no result.", "Electronic permittivity ε∞, with the ions held: 5.61. Well below the gap and above the vibrations, the mean gives a refractive index of 2.368.", "Born charges in e, as means over directions: Eu +2.54, Se −2.54.", "Static permittivity, with the ions free and the cell held: 13.7. The ions' part comes from the vibration at 110 cm⁻¹, whose kinetic energy is 66% Se and 34% Eu.", "Optical vibrations at Γ, without the longitudinal shift, in cm⁻¹: 110* (×3). Those marked * are infrared-active. With the field that a long polar wave brings, the highest frequency in any direction is 172 cm⁻¹."], "on_the_method": {"caveats": ["This tool's values are printed only as calculated, and are too unsure to count as results."]}}, "run_times": {"this_calculation": ["Our DFT code, B3LYP DFPT Γ-point phonons with their ground state (2 atoms, 9×9×9 k-mesh, spin-polarised): 4.2 min on 32 vCPUs (Intel Xeon).", "Our DFT code, B3LYP single point (2 atoms, 5×5×5 k-mesh, spin-polarised): 13 s on 16 vCPUs (Intel Xeon).", "Our DFT code, B3LYP DFPT permittivity and Born charges with their ground state (2 atoms, 5×5×5 k-mesh, spin-polarised): 43 s on 16 vCPUs (Intel Xeon).", "Our DFT code, B3LYP DFPT permittivity and Born charges with their ground state, with its SCF unconverged, 2 runs (2 atoms, 8×8×8 k-mesh, spin-polarised): 10 to 11 s each on 32 vCPUs (Intel Xeon).", "Together these used 2.7 vCPU-hours."]}}